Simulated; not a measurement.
{"formula": "Cu2HgSiTe2Se2", "space_group": "Fmm2", "property": "piezoelectric response", "method": {"name": "r²SCAN+rVV10, from the Berry phases and stresses of strained cells, the Born charges and the vibrations at Γ, at 0 K, with the response to a field in r²SCAN", "program": "dft", "known_error": "In our tests of r²SCAN on three crystals like wurtzite, d₃₃ was 2 to 20% from the measured one, and a soft crystal's coefficients, or those whose electrons' and atoms' parts largely cancel, can be much further off."}, "notes": ["The coefficients are the independent ones of one domain, in Voigt's notation, with x along a and y in the plane of a and b. e is for a held strain, and d for a free crystal. Both change sign in the inverted crystal.", "The values leave out spin–orbit coupling.", "The remaining notes are on the crystal's structure and ground state.", "r²SCAN+rVV10 puts Cu's and Ag's filled d levels too high, so such a compound's gap is typically 0.6 to 1.1 eV too narrow, and can close.", "With spin–orbit coupling a gap in r²SCAN+rVV10 is usually too narrow, so it needn't be nearer the real one than the gap without."], "caution": "Some of these results are doubtful; see the notes after them.", "structure": {"cell": {"a": 8.385, "b": 8.45, "c": 11.228}, "sites": [["Cu", "8b", 0.25, 0.25, 0], ["Hg", "4a", 0, 0, 0.2388], ["Si", "4a", 0, 0, 0.7257], ["Te", "8c", 0, 0.2257, 0.873], ["Se", "8d", 0.2225, 0, 0.6039]], "relaxed_in": "r²SCAN+rVV10", "starting_structure": "a calculated one from the Open Quantum Materials Database"}, "values": {"largest_longitudinal_e_C_per_m2": null, "largest_longitudinal_d_pC_per_N": null, "largest_shear_d_pC_per_N": null, "size_of_hydrostatic_d_pC_per_N": null, "largest_longitudinal_g_mV_m_per_N": null, "largest_thickness_coupling_k2_percent": null, "largest_shear_thickness_coupling_k2_percent": null, "largest_clamped_film_e31f_C_per_m2": null, "largest_harvesting_figure_GPa": null, "e_C_per_m2": null, "d_pC_per_N": null}, "ground_state": {"method": "r²SCAN+rVV10", "program": "dft", "energy_above_hull_meV_per_atom": 37, "magnetic_order": "none"}, "notes_on_the_results": {"notes": ["Those differ slightly, which adds to the error of any difference between the runs, and can by itself fail a check.", "The numbers that follow are only as calculated, and are too unsure to count as results. In r²SCAN+rVV10 the least direct gap is only 0.28 eV, under our limit of 0.3 eV, below which the response to a field may not be converged.", "Piezoelectric stress coefficients, with x along a and y in the plane of a and b: e₁₅ = −0.76, e₂₄ = 0.19, e₃₁ = 0.18, e₃₂ = 0.04 and e₃₃ = 0.05 C/m². Strain coefficients, for a free crystal, as calculated but too unsure to count: d₁₅ = −25.6, d₂₄ = 5.9, d₃₁ = 2.6, d₃₂ = 0.2 and d₃₃ = −1.3 pC/N.", "Elastic constants, with the atoms free and no field: C₁₁ = 92.9, C₁₂ = 31.9, C₁₃ = 53.5, C₂₂ = 110, C₂₃ = 51.3, C₃₃ = 77.1, C₄₄ = 31.6, C₅₅ = 29.6 and C₆₆ = 15.6 GPa.", "The longitudinal e is largest in size along (x, y, z) = (0.82, 0.00, 0.57), at −0.51 C/m². Of that, +0.78 comes from the electrons with the atoms held, and −1.29 from the atoms' shifts.", "The coupling k² of a plate's longitudinal thickness vibration is too unsure to count as a result, since a strain or a vibration is so soft that a small error in its stiffness would change it by more than a quarter. A shear thickness vibration's k² is too unsure to count as a result, since a small error in the forces would change it by more than a quarter.", "In a film that its substrate holds in the plane, the transverse coefficient e₃₁,f, which is the charge on its faces for a stretch in the plane, is up to 0.79 C/m² in size, with the film's normal along (x, y, z) = (0.73, 0.00, 0.69). With that normal, e₃₁,f is +0.79 C/m² for a stretch along (x, y, z) = (−0.69, 0.00, 0.73), against +0.29 for one across that. Of the +0.79, −0.58 comes from the electrons with the atoms held, and +1.37 from the atoms' shifts, to which the vibration at 22 cm⁻¹ (57% Hg, 22% Te and 15% Cu, by kinetic energy) gives +0.70. Its square over the permittivity is too unsure to count as a result, since a small error in the forces would change that by more than a quarter.", "In size, the largest longitudinal d is 9.1 pC/N, along (x, y, z) = (0.80, 0.00, 0.59). The largest voltage coefficient g of a plate with electrodes on its faces, which is d over the free crystal's permittivity, both along its normal, is 49.3 mV m/N, along (x, y, z) = (0.73, 0.00, 0.68). The largest shear coefficient of any cut is 25.6 pC/N in size, with the field along a, and the shear in a plane that contains the field. The hydrostatic coefficient, which is the polarisation that an equal pressure on all sides gives, is 1.5 pC/N in size. For a field along the polar axis, in whichever sense gives the larger result, the least of the three principal strain coefficients is −1.3 pC/N.", "Those oversensitive figures came out as follows: the longitudinal k² 1.4%, the shear k² 8.5% and e₃₁,f²/ε 3.7 GPa.", "A run warned that its k-mesh is coarse for the Berry phase, since the states at two neighbouring points overlap by only 0.79. So e and the figures that follow from it may be off, by an amount that we haven't tested."]}, "run_times": {"this_property": ["r²SCAN+rVV10 finite-difference Γ-point phonons with their ground state (8 atoms, 200 k-points): 2.1 min on 16 vCPUs (AMD EPYC).", "r²SCAN DFPT permittivity and Born charges with their ground state (8 atoms, 200 k-points, further k-points of its own for the field's response): 84 s on 16 vCPUs (AMD EPYC).", "r²SCAN+rVV10 single point with Berry-phase polarisation, 5 runs (8 atoms, 8×8×8 k-mesh): 16 to 23 s each on 16 vCPUs (AMD EPYC), summing to 92 s.", "r²SCAN+rVV10 single point with Berry-phase polarisation, 2 runs (8 atoms, 8×8×8 k-mesh): 72 to 86 s each on 16 vCPUs (AMD EPYC).", "Together these used 2.0 vCPU-hours."]}}